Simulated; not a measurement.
{"property": "adsorption energy beyond DFT", "adsorbate": "SiMe3(OMe)", "adsorbate_name": "methoxytrimethylsilane", "adsorbate_formula": "C4H12OSi", "surface": "α-cristobalite SiO₂(101) with 4.9 single silanols per nm²", "series": ["Adsorption of trimethylsilyl compounds, Me3SiX, on α-cristobalite SiO₂(101) with 4.9 single silanols per nm², changing the group X", "Adsorption of the methoxysilanes on α-cristobalite SiO₂(101) with 4.9 single silanols per nm², changing the number of methoxy groups", "Adsorption of SiMe3(OMe) on hydroxylated crystalline oxides, changing the oxide", "Adsorption of SiMe3(OMe) on hydroxylated SiO₂, changing its form and face", "Adsorption of SiMe3(OMe) on the metals, nitrides and oxides that meet in selective deposition, changing the surface"], "definition": "The energy of the slab with one adsorbate, less those of the relaxed clean slab and the free adsorbate, so that a negative one means binding. It has no zero-point, thermal or spin–orbit term.", "slab": "The slab was cut from the bulk crystal, with two sheets of tetrahedra. Its lowest layers are held at the bulk's places, and their cut bonds are capped with H. Its top was annealed with the learned potential PET-MAD-S 1.6, and r²SCAN+rVV10 then chose among several forms. Its cell has 64 O, 32 Si and 16 H, and one adsorbate on one side, which is 0.61 per nm².", "structures": "A value beyond DFT is from single points on r²SCAN+rVV10's lattice and structures, and not at its own minimum. The structure with the adsorbate is the lowest found in which it stays whole, from poses that learned potentials proposed. No atom of it is within bonding distance of the surface. It accepts 1 hydrogen bond.", "methods": {"RPA": "Exact exchange and the RPA's correlation on PBEsol's orbitals, with PAW, cutoffs of 570 eV for the orbitals and 200 eV for the response, and the DFT code's own corrections for that cutoff and for the mesh. It takes the whole slab, without spin, in a cell 24 Å high, with the Γ point, and the free adsorbate in a box. rSE adds renormalised single excitations.", "CCSD(T)-corrected": "The slab's value in RPA+rSE, plus CCSD(T)'s less RPA+rSE's on the slab's atoms that lie round the adsorbate, which are cut alike from the clean slab. With H on their 12 cut bonds they make the cluster H16O11Si7. CCSD(T) is MP2, extrapolated from triple- and quadruple-zeta sets with half of the counterpoise correction, plus its difference from MP2 in the smaller set, with frozen cores, frozen natural orbitals and a tolerance of 1 meV. The sets are correlation-consistent, with diffuse functions on O. The cluster's RPA is extrapolated like its MP2, and its functionals take the larger set.", "the functionals": "Plane-wave PAW DFT, with a dipole correction and Gaussian smearing of 0.01 eV, extrapolated to none. r²SCAN+rVV10 relaxed the slabs at a cutoff of 570 eV with the Γ point. rev-vdW-DF2, RPBE-D3, HSE06-D3 and ωB97M-V are self-consistent single points on those structures, at 510 eV (570 for ωB97M-V). D3 is the dftd3 library's, with zero damping for RPBE and Becke–Johnson damping for HSE06. The free adsorbate is in a box, at Γ, relaxed from a conformer that the learned potential OrbMol chose. The DFT code's cutoffs are the middle of a smooth edge, and its single points have its search for lower electronic states. The slab's runs have no spin, and that with the adsorbate was tested for a magnetic state."}, "known_errors": {"beyond DFT": "This sort of face and adsorbate is unchecked against measurements. Against 14 measured energies of small molecules on hydroxylated silica, CCSD(T)-corrected erred by 0.43 eV (79%) on average, nearly all by binding too strongly, which missed our marks; r²SCAN+rVV10 erred by 0.51 eV (95%) in the same cases. All but one set a powder against the best site of one patch of glass, which is a hollow or a strained Si. In tests of convergence alone, a finer mesh or a higher response cutoff moved the RPA by 0.01 eV (1%) on average. A larger cluster moved the corrected value by 0.01 eV (1%). It also keeps the difference between RPA+rSE in plane waves and in Gaussians, which was 0.02 eV (2%) on average and 0.09 eV at most.", "the functionals": "Against 14 measured energies of small molecules on hydroxylated silica, r²SCAN+rVV10 failed our check. It missed them by 0.51 eV on average (95% of their mean), mostly binding too strongly, and changes between like cases by 0.30 eV (326%). The other methods' errors in the energies were 83% in rev-vdW-DF2, 78% in RPBE-D3, 101% in HSE06-D3 and 93% in ωB97M-V. All but one of those cases set a powder against the best site of a small patch of glass, which has deep hollows and strained Si. They leave out additions across a Si–O bond, by a rule made after the first results. On quartz, the one crystal, r²SCAN+rVV10's error was 5%. None of those adsorbates had Si. In 76 adsorptions of molecules on silicon and, less often, its oxide and nitride, mostly weak ones, the mean differences from our values corrected to CCSD(T) were 8% (0.05 eV) for r²SCAN+rVV10, 10% for rev-vdW-DF2, 12% for ωB97M-V, 15% for RPBE-D3 and 17% for HSE06-D3. In 70 random cases, two searches that were at least as thorough as this one differed by over 0.05 eV in five (by up to 1.2 eV, or about 50%), and in a sixth only one of them found a minimum with the molecule whole. So a lower structure is missed in a few per cent or more. In 25 cases, 1.3 to 2 times the area moved the energy by 0.02 eV on average (1%), and 0.19 at most. In 27 cases on nine crystalline faces, a slab half as thick again moved it by 0.01 eV on average (1%) and 0.08 at most, but on rutile TiO₂(110) the thickness moved it by up to 0.3 eV (12%)."}, "adsorption_energy_eV": {"CCSD(T)-corrected": -0.74, "RPA+rSE": -0.79, "RPA": -0.67, "r²SCAN+rVV10": -0.84, "rev-vdW-DF2": -0.79, "RPBE-D3": -0.78, "HSE06-D3": -0.9, "ωB97M-V": -0.84}, "agreement": "All the methods agree on the sign.", "by_how_much_each_binds_more_than_that_CCSD(T)_value_percent": {"RPA+rSE": 7, "RPA": -9, "r²SCAN+rVV10": 14, "rev-vdW-DF2": 7, "RPBE-D3": 5, "HSE06-D3": 22, "ωB97M-V": 14}, "parts_of_RPA+rSE_eV": {"without_correlation": 0.18, "RPA_correlation": -0.85, "single_excitations": -0.12}, "the_cluster": {"adsorption_energy_on_it_alone_eV": {"r²SCAN+rVV10": -0.7, "ωB97M-V": -0.68, "Hartree–Fock": 0.1, "MP2": -0.63, "RPA": -0.54, "RPA+rSE": -0.69, "CCSD(T)": -0.64}, "the_slab's_CCSD(T)_value_with_r²SCAN+rVV10_in_place_of_RPA+rSE_eV": -0.77, "whole_counterpoise_correction_of_extrapolated_MP2_eV": 0.018, "largest_T1_diagnostic": 0.012, "structure": {"about": "In Å, with z along the outward normal. The cluster's last 12 H are its caps.", "adsorbate": ["Si 0.00 0.00 0.00", "C 0.12 -0.27 1.84", "H -0.87 -0.29 2.29", "H 0.70 0.52 2.32", "H 0.60 -1.23 2.07", "C -0.74 1.65 -0.41", "H -0.75 1.83 -1.49", "H -1.77 1.72 -0.06", "H -0.18 2.47 0.06", "C -0.91 -1.40 -0.82", "H -1.95 -1.41 -0.50", "H -0.47 -2.37 -0.60", "H -0.90 -1.26 -1.91", "C 2.46 -1.01 -0.63", "O 1.55 0.09 -0.64", "H 2.78 -1.23 0.39", "H 3.33 -0.76 -1.23", "H 1.99 -1.90 -1.06"], "cluster": ["Si 2.36 -1.98 -4.55", "Si -1.34 1.19 -4.55", "O 3.82 -2.61 -4.33", "O 0.13 0.57 -4.34", "O -1.22 2.76 -4.15", "O 2.48 -0.42 -4.14", "Si -2.03 4.15 -4.06", "Si 1.67 0.98 -4.06", "Si 5.36 -2.21 -4.03", "O -1.28 -2.92 -4.05", "Si 0.05 -3.78 -3.70", "Si -3.67 -0.58 -3.69", "O 1.30 -2.77 -3.60", "O -2.38 0.41 -3.59", "O 1.94 1.71 -2.64", "O 5.47 -1.62 -2.52", "H 1.78 1.14 -1.83", "H 6.34 -1.35 -2.21", "O -0.27 -4.53 -2.28", "O -4.01 -1.32 -2.28", "H 0.03 -5.44 -2.20", "H -3.75 -2.24 -2.20", "H 1.92 -2.15 -5.96", "H -1.80 1.02 -5.96", "H -1.55 5.08 -5.11", "H -3.46 3.83 -4.28", "H -1.82 4.79 -2.74", "H 2.16 1.94 -5.09", "H 5.86 -1.21 -5.01", "H 6.14 -3.46 -4.18", "H -1.96 -2.91 -4.72", "H 0.26 -4.80 -4.75", "H -3.45 -1.59 -4.75", "H -4.86 0.24 -4.02"]}}, "run_times": ["r²SCAN+rVV10 and ωB97M-V on capped clusters or the free adsorbate, in a quadruple-zeta basis, in the DFT code, 2 runs (18 to 52 atoms): 7 to 10 s each on one H200.", "MP2 on capped clusters or the adsorbate, in triple- and quadruple-zeta bases, in the DFT code, 2 runs (18 to 52 atoms): 12 to 144 s each on one H200.", "the RPA on PBEsol's orbitals, for capped clusters or the adsorbate, in triple- and quadruple-zeta bases, in the DFT code, 2 runs (18 to 52 atoms): 15 to 115 s each on one H200.", "CCSD(T) on capped clusters or the free adsorbate, in a triple-zeta basis, in the DFT code, 2 runs (18 to 52 atoms): 11 to 38 s each on one H200.", "the RPA on PBEsol's orbitals, in the DFT code, 2 runs (112 to 130 atoms): 87 to 93 s each on one H200.", "the RPA on PBEsol's orbitals, for the free adsorbate, in the DFT code (18 atoms): 50 s on one H100."]}